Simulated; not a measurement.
{"material": "amorphous SiO₂/largely crystalline HfO₂ with an oxide layer of 75% Ti and 25% Pr", "family": "dipole layers between amorphous silica and largely crystalline hafnia", "design": {"dopant": "Ti", "codopant": "Pr", "share": 25}, "added_cations_1e14_per_cm2": {"Pr": 1.81, "Ti": 5.44}, "method": "Learned potentials made this structure. NEP89 quenched the two films, and PET-MAD relaxed them, and then, with every mass set to 25 u, melted the middle of the stack at 5000 K, held it at 3200 K for 4.5 ps, cooled it to 1400 K in 9 ps and then to 100 K, and relaxed it. r²SCAN in our DFT code at 500 eV (PAW, Γ point, dipole correction) then relaxed it for up to 12 steps, towards 0.12 eV/Å. Atoms tagged 0 stayed where the potentials put them, and those tagged 2 moved as one body. The undoped stacks' and crystalline oxides' values were calculated beforehand in our DFT code, with the same PAW files. A threshold shift is the vacuum step of a blank, which is the same stack with a layer of HfO₂, less this stack's. The learned potential is poor for open 4f shells, so it melted La in place of Pr, and only the DFT relaxation tells the two apart. There Pr is trivalent, with its 4f electrons held in the core, so their levels are left out of the gap.", "check_against_measurements": "This method missed its check: for six elements, differences between mean shifts were 0.32 V off, where 0.25 was allowed and predicting no change gives 0.44. That supports a large change's direction, and not its size. The other quantities are unchecked. No measured shift was compared for Pr. Measured with Ti alone, in other stacks: about +0.25 V for 1 nm of its oxide (Maeng et al., Applied Physics Letters 96, 082905, 2010).", "limits": "There is no silicon channel, gate metal or fixed charge, and the layer was put at the interface by hand. The potentials have no explicit long-range electrostatics. PET-MAD's energies favour large dipoles more than r²SCAN's do, so it probably exaggerates differences between layers. The slab's free faces can set its gap. The melt's height is fixed by an assumed volume for each oxide, which the added thickness mostly repeats.", "note": "This is one small glass. Its step scatters from glass to glass by 0.6 to 1.2 V, depending on the layer, so only the mean of many is a prediction. A state's shares are as our DFT code divides it among the atoms, and another division would give other shares.", "caution": "Some of these results are doubtful; see the notes after them.", "zero_of_the_shifts": "The blank only adds HfO₂ to HfO₂, which should shift nothing, yet its vacuum step lies 0.26 ± 0.05 V from that of the stack with no layer, for an unknown cause. So the zero of these shifts is unsure by about that much, and those from the blank were mostly more negative than the measured ones. This layer's mean shift is negative from the blank and positive from the stack with no layer, so the calculation doesn't show which way it moves a threshold.", "threshold_shift_of_all_cells_V": {"mean": -0.144, "standard_error": 0.068, "cells": 127, "mean_from_the_stack_with_no_layer": 0.122}, "r2SCAN": {"vacuum_step_hafnia_less_silica_eV": -2.016, "slab_gap_eV": 3.029, "highest_filled_state_shares": {"Si": 0.03, "O": 0.95, "Hf": 0.0, "Pr": 0.01, "Ti": 0.01}, "lowest_empty_state_shares": {"Si": 0.01, "O": 0.19, "Hf": 0.02, "Pr": 0.0, "Ti": 0.78}, "threshold_shift_V": 0.543, "largest_force_left_eV_per_angstrom": 0.33, "dopants": {"Pr": {"effective_coordination_number": 4.35, "oxygen_bond_angstrom": 2.345, "share_of_its_oxygens_on_Si": 0.55, "share_of_its_oxygens_on_Hf": 0.27}, "Ti": {"effective_coordination_number": 3.84, "oxygen_bond_angstrom": 1.846, "share_of_its_oxygens_on_Si": 0.33, "share_of_its_oxygens_on_Hf": 0.52}}, "Si_O_Si_bridges": 43, "oxygens_on_one_Si": 10, "O_O_bonds": 0}, "structure_from_the_learned_potentials": {"cell_angstrom": [10.5, 10.5, 29.0], "elements": "Si Si O O O O O Si O O Si O O O Si O O O Si O O Si Si O O O O Si O O O O Si O Si O Si O Si O O O O O Si O Si Si Si O O Si Si O O O O O O Si O O O O O Si O Si Si O Si O O O O Hf O Hf Hf Hf O O O O O O Hf Hf Hf O O O Hf Hf Hf O O O O O Hf O O O O Hf Hf O O Hf O Hf O O O Hf Hf O O O Hf Hf O O Hf O Hf Hf O Hf O Hf O O O O O O O O O O O O Pr Ti Ti O O O Ti O Ti O O O O O O O O Pr Ti O O O Ti", "tags": "00011101010000001100100100011011000111101101111110000000010110110001011022212212211211211212211211212222111122221212121212111122212211111111222211111111111111111111111", "positions_angstrom": [[7.484, 8.54, 6.168], [7.099, 0.85, 6.156], [1.597, 6.34, 5.825], [7.321, 9.646, 16.424], [4.758, 6.928, 10.669], [7.57, 8.657, 10.807], [4.735, 9.194, 8.834], [1.386, 8.872, 11.415], [6.748, 2.186, 5.29], [9.03, 0.222, 11.664], [2.865, 2.581, 6.293], [6.34, 3.605, 7.4], [8.898, 7.745, 6.214], [1.711, 3.65, 5.856], [1.023, 4.974, 6.467], [5.766, 0.5, 7.056], [2.981, 5.376, 12.131], [8.129, 4.38, 12.08], [5.43, 6.338, 5.931], [4.28, 2.982, 5.652], [6.551, 2.395, 11.239], [6.027, 9.98, 8.306], [9.657, 0.68, 7.986], [10.022, 4.535, 9.716], [5.428, 6.012, 7.546], [2.886, 7.628, 7.782], [1.308, 4.886, 8.069], [4.283, 5.444, 11.094], [1.363, 6.284, 10.305], [9.919, 5.189, 6.275], [6.528, 0.507, 9.442], [0.243, 5.275, 12.479], [6.574, 5.019, 8.183], [10.076, 2.051, 8.781], [5.82, 3.424, 5.859], [1.737, 2.899, 10.094], [5.63, 1.175, 10.64], [5.475, 4.703, 11.942], [1.535, 6.059, 11.896], [6.456, 7.503, 5.502], [4.241, 1.87, 10.109], [6.806, 7.692, 18.152], [7.07, 8.876, 7.716], [1.711, 7.577, 12.447], [6.761, 4.008, 11.251], [6.754, 4.649, 9.742], [9.647, 4.062, 12.572], [7.419, 0.553, 15.532], [8.973, 9.506, 10.621], [3.097, 2.569, 7.892], [2.08, 8.963, 5.696], [1.762, 10.338, 6.526], [2.645, 7.499, 6.178], [8.332, 1.097, 7.176], [2.472, 10.2, 7.97], [7.482, 9.965, 5.356], [10.321, 6.966, 8.226], [2.459, 8.847, 10.169], [4.007, 6.961, 5.488], [0.458, 5.745, 9.124], [6.72, 0.708, 18.442], [2.395, 1.121, 5.772], [9.301, 10.046, 9.083], [3.849, 4.457, 9.823], [0.201, 0.15, 6.856], [9.241, 6.435, 7.104], [7.943, 5.784, 7.796], [0.123, 3.017, 9.966], [3.154, 8.936, 8.704], [10.349, 8.613, 10.931], [3.247, 2.974, 9.462], [5.884, 4.93, 5.204], [5.581, 4.172, 21.78], [5.583, 7.673, 21.773], [8.109, 0.679, 21.974], [0.132, 7.66, 19.607], [8.106, 7.677, 21.971], [4.324, 0.672, 23.357], [5.289, 0.879, 19.768], [9.574, 4.175, 23.369], [2.854, 7.669, 21.964], [4.173, 2.582, 19.378], [6.756, 5.979, 20.061], [0.334, 0.685, 21.776], [1.802, 4.26, 18.278], [9.519, 5.826, 19.653], [4.326, 4.17, 23.363], [8.034, 2.342, 18.47], [2.623, 9.346, 17.973], [5.614, 2.424, 23.737], [1.504, 0.631, 18.06], [0.33, 4.173, 21.786], [9.575, 7.676, 23.358], [7.967, 5.852, 18.343], [0.254, 4.141, 19.638], [3.175, 2.418, 23.792], [3.922, 10.194, 19.204], [6.974, 4.087, 18.363], [0.366, 9.427, 23.72], [3.96, 7.791, 18.382], [1.743, 9.423, 22.253], [0.332, 7.671, 21.776], [2.858, 0.676, 21.967], [3.176, 9.42, 23.778], [3.314, 6.225, 16.136], [0.152, 0.626, 19.633], [5.379, 4.208, 19.64], [1.493, 6.004, 20.096], [8.425, 5.931, 23.791], [9.578, 0.677, 23.361], [5.585, 0.683, 21.778], [1.739, 2.423, 22.266], [9.269, 7.687, 17.766], [5.614, 9.424, 23.725], [3.322, 9.633, 16.224], [6.991, 5.925, 22.262], [2.507, 2.375, 17.935], [8.106, 4.176, 21.983], [1.607, 10.108, 12.399], [3.176, 5.926, 23.789], [5.418, 7.581, 19.697], [6.993, 9.427, 22.261], [1.488, 2.363, 20.01], [1.389, 7.581, 17.961], [2.879, 6.039, 18.339], [6.713, 2.494, 20.196], [4.323, 7.67, 23.352], [1.738, 5.92, 22.265], [8.427, 9.426, 23.789], [7.918, 9.519, 18.5], [0.365, 5.927, 23.737], [6.99, 2.427, 22.268], [9.224, 0.626, 18.132], [0.306, 5.615, 15.833], [6.545, 9.36, 20.13], [4.621, 4.915, 17.786], [9.384, 9.318, 19.886], [4.184, 5.872, 20.003], [1.405, 9.359, 20.039], [5.244, 4.047, 15.108], [8.427, 2.425, 23.796], [5.614, 5.924, 23.729], [0.366, 2.422, 23.74], [2.855, 4.172, 21.98], [3.35, 8.309, 14.494], [5.719, 8.532, 11.38], [5.021, 5.598, 16.072], [8.723, 7.582, 15.076], [9.461, 3.943, 17.657], [10.154, 2.823, 11.56], [7.18, 7.665, 15.996], [5.255, 10.386, 11.524], [5.514, 2.37, 15.748], [9.497, 2.491, 19.863], [5.523, 7.35, 15.372], [7.158, 5.848, 16.467], [8.758, 0.501, 14.721], [1.222, 2.796, 16.257], [5.324, 8.219, 12.983], [4.126, 2.034, 16.789], [7.338, 2.034, 16.408], [10.366, 0.858, 13.257], [10.33, 7.415, 16.032], [9.764, 3.466, 14.095], [5.971, 0.872, 14.784], [0.941, 8.448, 15.267], [10.378, 3.89, 15.937]]}, "structure_after_r2SCAN": {"cell_angstrom": [10.5, 10.5, 29.0], "elements": "Si Si O O O O O Si O O Si O O O Si O O O Si O O Si Si O O O O Si O O O O Si O Si O Si O Si O O O O O Si O Si Si Si O O Si Si O O O O O O Si O O O O O Si O Si Si O Si O O O O Hf O Hf Hf Hf O O O O O O Hf Hf Hf O O O Hf Hf Hf O O O O O Hf O O O O Hf Hf O O Hf O Hf O O O Hf Hf O O O Hf Hf O O Hf O Hf Hf O Hf O Hf O O O O O O O O O O O O Pr Ti Ti O O O Ti O Ti O O O O O O O O Pr Ti O O O Ti", "tags": "00011101010000001100100100011011000111101101111110000000010110110001011022212212211211211212211211212222111122221212121212111122212211111111222211111111111111111111111", "positions_angstrom": [[7.484, 8.54, 6.168], [7.099, 0.85, 6.156], [1.597, 6.34, 5.825], [7.12, 8.949, 15.917], [4.717, 6.967, 10.826], [7.602, 8.659, 10.721], [4.735, 9.194, 8.834], [1.35, 8.851, 11.377], [6.748, 2.186, 5.29], [9.059, 0.258, 11.531], [2.865, 2.581, 6.293], [6.34, 3.605, 7.4], [8.898, 7.745, 6.214], [1.711, 3.65, 5.856], [1.023, 4.974, 6.467], [5.766, 0.5, 7.056], [2.969, 5.378, 12.173], [8.109, 4.378, 12.036], [5.43, 6.338, 5.931], [4.28, 2.982, 5.652], [6.528, 2.376, 11.249], [6.027, 9.98, 8.306], [9.657, 0.68, 7.986], [10.011, 4.53, 9.706], [5.428, 6.012, 7.546], [2.886, 7.628, 7.782], [1.308, 4.886, 8.069], [4.272, 5.442, 11.117], [1.371, 6.235, 10.299], [9.919, 5.189, 6.275], [6.535, 0.516, 9.431], [0.228, 5.202, 12.483], [6.574, 5.019, 8.183], [10.076, 2.051, 8.781], [5.82, 3.424, 5.859], [1.744, 2.924, 10.085], [5.615, 1.166, 10.617], [5.456, 4.686, 11.95], [1.5, 6.01, 11.881], [6.456, 7.503, 5.502], [4.235, 1.881, 10.102], [6.494, 7.003, 17.661], [7.07, 8.876, 7.716], [1.667, 7.541, 12.42], [6.73, 3.988, 11.238], [6.721, 4.647, 9.743], [9.612, 3.999, 12.496], [7.264, -0.111, 15.07], [9.007, 9.506, 10.561], [3.097, 2.569, 7.892], [2.08, 8.963, 5.696], [1.762, 10.338, 6.526], [2.645, 7.499, 6.178], [8.332, 1.097, 7.176], [2.472, 10.2, 7.97], [7.482, 9.965, 5.356], [10.321, 6.966, 8.226], [2.451, 8.815, 10.162], [4.007, 6.961, 5.488], [0.446, 5.737, 9.113], [6.414, 0.017, 17.953], [2.395, 1.121, 5.772], [9.327, 9.999, 9.021], [3.842, 4.479, 9.834], [0.201, 0.15, 6.856], [9.241, 6.435, 7.104], [7.943, 5.784, 7.796], [0.134, 3.017, 9.937], [3.154, 8.936, 8.704], [10.331, 8.554, 10.884], [3.25, 2.99, 9.452], [5.884, 4.93, 5.204], [5.24, 3.49, 21.286], [5.242, 6.99, 21.28], [7.768, -0.004, 21.48], [-0.175, 7.001, 19.167], [7.765, 6.994, 21.477], [3.984, -0.01, 22.864], [4.948, 0.173, 19.253], [9.233, 3.492, 22.876], [2.514, 6.987, 21.471], [3.876, 1.919, 18.854], [6.428, 5.307, 19.584], [-0.007, 0.003, 21.282], [1.478, 3.571, 17.678], [9.219, 5.165, 19.179], [3.985, 3.488, 22.869], [7.739, 1.652, 18.012], [2.322, 8.666, 17.323], [5.273, 1.742, 23.243], [1.216, -0.051, 17.536], [-0.011, 3.49, 21.292], [9.234, 6.993, 22.864], [7.678, 5.217, 17.892], [-0.036, 3.457, 19.14], [2.834, 1.736, 23.298], [3.538, 9.556, 18.686], [6.735, 3.432, 17.871], [0.025, 8.745, 23.226], [3.609, 7.122, 17.93], [1.402, 8.741, 21.759], [-0.009, 6.989, 21.282], [2.518, -0.007, 21.473], [2.835, 8.738, 23.284], [3.17, 5.634, 15.603], [-0.133, -0.059, 19.136], [5.103, 3.522, 19.132], [1.195, 5.267, 19.611], [8.084, 5.248, 23.297], [9.237, -0.006, 22.867], [5.244, 0.0, 21.284], [1.398, 1.74, 21.772], [8.998, 7.084, 17.329], [5.273, 8.741, 23.231], [3.487, 9.038, 15.875], [6.65, 5.242, 21.769], [2.252, 1.665, 17.416], [7.765, 3.493, 21.489], [1.543, 10.094, 12.341], [2.835, 5.243, 23.295], [5.102, 6.909, 19.196], [6.652, 8.745, 21.768], [1.19, 1.699, 19.499], [1.085, 6.86, 17.556], [2.608, 5.345, 17.86], [6.384, 1.813, 19.698], [3.982, 6.987, 22.859], [1.397, 5.237, 21.771], [8.086, 8.744, 23.295], [7.609, 8.838, 18.02], [0.024, 5.245, 23.243], [6.649, 1.744, 21.774], [8.932, -0.063, 17.668], [0.34, 5.161, 15.598], [6.201, 8.68, 19.638], [4.391, 4.271, 17.293], [9.05, 8.644, 19.432], [3.867, 5.165, 19.505], [1.075, 8.69, 19.573], [5.063, 3.343, 14.622], [8.086, 1.743, 23.303], [5.273, 5.242, 23.236], [0.025, 1.74, 23.246], [2.514, 3.489, 21.486], [3.53, 7.773, 14.122], [5.834, 8.548, 11.379], [4.818, 4.907, 15.553], [8.758, 6.997, 14.651], [9.284, 3.268, 17.247], [10.15, 2.786, 11.506], [7.137, 6.98, 15.396], [5.228, 10.351, 11.462], [5.293, 1.664, 15.258], [9.192, 1.807, 19.407], [5.454, 6.498, 14.764], [7.148, 5.212, 15.951], [8.676, -0.092, 14.398], [1.055, 2.063, 15.66], [5.72, 8.31, 13.051], [3.879, 1.36, 16.285], [7.099, 1.349, 15.973], [10.338, 0.828, 13.231], [10.299, 6.922, 15.799], [9.65, 3.26, 13.957], [5.843, 0.215, 14.284], [0.98, 8.117, 15.368], [10.39, 3.428, 15.72]]}, "notes_on_the_results": {"known_limit": "Where our DFT code holds a lanthanide's 4f shell in the core, it uses pslibrary's PAW files with an added f projector. That projector was set by agreement with VASP, so a repeat in VASP isn't wholly independent. "}, "run_times": ["melt and quench of 2 cells with the learned potential PET-MAD, 64 runs (167 atoms): 2,218 to 6,392 s each on 4 vCPUs (AMD EPYC, Intel Xeon).", "r²SCAN relaxation in our DFT code, 128 runs (167 atoms): 130 to 1,013 s each on 16 vCPUs (AMD EPYC, Intel Xeon).", "HSE06 single point in our DFT code, 4 runs (167 atoms): 500 to 757 s each on 16 vCPUs (AMD EPYC)."]}